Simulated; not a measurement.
{"material": "amorphous SiO₂/largely crystalline HfO₂ with an oxide layer of 75% Mg and 25% Zr", "family": "dipole layers between amorphous silica and largely crystalline hafnia", "design": {"dopant": "Zr", "codopant": "Mg", "share": 75}, "added_cations_1e14_per_cm2": {"Mg": 5.44, "Zr": 1.81}, "method": "Learned potentials made this structure. NEP89 quenched the two films, and PET-MAD relaxed them, and then, with every mass set to 25 u, melted the middle of the stack at 5000 K, held it at 3200 K for 4.5 ps, cooled it to 1400 K in 9 ps and then to 100 K, and relaxed it. r²SCAN at 500 eV (PAW, Γ point, dipole correction) then relaxed it for up to 12 steps, towards 0.12 eV/Å. Atoms tagged 0 stayed where the potentials put them, and those tagged 2 moved as one body. The undoped stacks' and crystalline oxides' values were calculated beforehand in the DFT code, with the same PAW files. A threshold shift is the vacuum step of a blank, which is the same stack with a layer of HfO₂, less this stack's.", "check_against_measurements": "This method missed its check: for six elements, differences between mean shifts were 0.32 V off, where 0.25 was allowed and predicting no change gives 0.44. That supports a large change's direction, and not its size. The other quantities are unchecked. No measured shift was compared for Zr.", "limits": "There is no silicon channel, gate metal or fixed charge, and the layer was put at the interface by hand. The potentials have no explicit long-range electrostatics. PET-MAD's energies favour large dipoles more than r²SCAN's do, so it probably exaggerates differences between layers. The slab's free faces can set its gap. The melt's height is fixed by an assumed volume for each oxide, which the added thickness mostly repeats.", "note": "This is one small glass. Its step scatters from glass to glass by 0.6 to 1.2 V, depending on the layer, so only the mean of many is a prediction. A state's shares are as the DFT code divides it among the atoms, and another division would give other shares.", "zero_of_the_shifts": "The blank only adds HfO₂ to HfO₂, which should shift nothing, yet its vacuum step lies 0.26 ± 0.05 V from that of the stack with no layer, for an unknown cause. So the zero of these shifts is unsure by about that much, and those from the blank were mostly more negative than the measured ones. This layer's mean shift is negative from the blank and positive from the stack with no layer, so the calculation doesn't show which way it moves a threshold.", "threshold_shift_of_all_cells_V": {"mean": -0.155, "standard_error": 0.074, "cells": 128, "mean_from_the_stack_with_no_layer": 0.11}, "r2SCAN": {"vacuum_step_hafnia_less_silica_eV": 0.009, "slab_gap_eV": 3.824, "highest_filled_state_shares": {"O": 0.96, "Si": 0.0, "Hf": 0.04, "Mg": 0.0, "Zr": 0.0}, "lowest_empty_state_shares": {"O": 0.62, "Si": 0.11, "Hf": 0.15, "Mg": 0.07, "Zr": 0.05}, "threshold_shift_V": -1.239, "largest_force_left_eV_per_angstrom": 0.087, "dopants": {"Mg": {"effective_coordination_number": 4.17, "oxygen_bond_angstrom": 2.004, "share_of_its_oxygens_on_Si": 0.5, "share_of_its_oxygens_on_Hf": 0.58}, "Zr": {"effective_coordination_number": 5.37, "oxygen_bond_angstrom": 2.091, "share_of_its_oxygens_on_Si": 0.09, "share_of_its_oxygens_on_Hf": 0.91}}, "Si_O_Si_bridges": 42, "oxygens_on_one_Si": 12, "O_O_bonds": 0}, "structure_from_the_learned_potentials": {"cell_angstrom": [10.5, 10.5, 28.0], "elements": "O Si O O Si Si O O O O O Si O Si O Si O O Si O O O O Si Si O Si O Si O Si O O O Si Si O O Si O O O Si O Si O Si Si Si O O O Si Si O O O Si O O O O O O O Si O O O O O O O O O Hf Hf O O O O O O O O Hf O O O O O O O Hf O O O O O O Hf Hf O O O O Hf O Hf Hf O O O Hf Hf O O O O Hf O O O Hf O Hf O O O Hf Hf Hf O Hf O Hf O Hf Hf Hf Hf O O Hf O O Mg Mg Zr O O Mg Mg O O O O O Mg Zr Mg O", "tags": "100000110010011000101101101111001010101110010001001100001110001000001010212211122222122112221212211112211111122111121221112122222222221111221111111111111111111111", "positions_angstrom": [[8.298, 9.375, 9.499], [5.124, 1.172, 6.083], [5.323, 3.706, 8.421], [8.865, 1.651, 5.786], [7.66, 2.62, 6.305], [10.136, 1.412, 6.756], [9.386, 0.212, 11.702], [3.926, 0.448, 10.221], [8.237, 4.099, 6.053], [4.528, 6.225, 8.427], [1.826, 5.853, 11.467], [8.641, 9.618, 7.913], [7.549, 8.554, 5.062], [3.701, 8.137, 14.244], [2.429, 3.493, 12.186], [0.167, 6.698, 8.447], [8.772, 8.165, 7.211], [3.753, 8.69, 8.888], [2.968, 10.025, 9.272], [9.89, 0.076, 7.635], [7.638, 9.088, 16.064], [4.904, 1.429, 12.505], [0.75, 8.021, 7.651], [0.405, 6.639, 11.418], [1.873, 9.216, 11.929], [2.434, 0.303, 7.947], [7.167, 8.746, 10.529], [7.826, 7.892, 11.758], [2.052, 4.305, 10.841], [3.281, 4.312, 9.792], [5.025, 7.752, 8.472], [9.002, 6.321, 5.243], [6.156, 1.806, 10.183], [10.246, 2.674, 7.785], [0.203, 1.124, 11.816], [6.013, 2.256, 8.618], [1.506, 0.261, 12.447], [3.163, 4.462, 7.024], [10.282, 2.755, 9.5], [0.672, 4.02, 10.042], [6.364, 10.044, 11.197], [3.552, 1.296, 5.703], [1.809, 5.321, 6.722], [3.873, 6.48, 14.38], [9.44, 5.14, 6.271], [1.423, 5.681, 8.275], [2.34, 0.419, 6.337], [9.116, 2.562, 13.976], [8.935, 7.883, 5.603], [7.305, 10.165, 7.189], [1.886, 9.42, 10.319], [6.231, 1.695, 15.472], [4.047, 4.688, 8.416], [1.264, 8.144, 6.102], [5.156, 1.198, 7.721], [0.493, 4.634, 6.001], [6.146, 7.879, 9.636], [5.236, 0.745, 11.1], [0.657, 1.562, 10.307], [9.471, 5.82, 7.749], [0.996, 1.225, 5.931], [10.416, 8.448, 5.198], [8.857, 2.765, 10.166], [2.024, 6.709, 5.855], [6.22, 2.295, 5.593], [6.49, 9.203, 6.14], [7.465, 2.416, 7.909], [5.609, 8.139, 6.996], [10.336, 7.028, 9.959], [2.268, 9.375, 5.815], [3.132, 8.599, 12.7], [5.518, 10.246, 5.406], [4.325, 5.132, 22.888], [3.055, 5.797, 17.885], [6.81, 10.38, 21.121], [8.284, 3.381, 22.508], [4.382, 5.38, 16.3], [5.371, 8.636, 19.316], [9.777, 5.851, 12.214], [1.56, 3.377, 21.122], [4.327, 8.629, 22.885], [6.807, 3.382, 21.125], [9.532, 3.389, 20.92], [4.328, 1.63, 22.886], [0.28, 8.628, 19.332], [5.695, 5.132, 21.415], [4.285, 10.383, 20.928], [6.488, 4.634, 12.628], [8.247, 1.041, 17.844], [1.56, 6.877, 21.124], [1.885, 1.625, 22.936], [9.58, 1.633, 22.874], [0.032, 1.533, 19.06], [0.446, 5.128, 21.407], [2.488, 8.561, 15.256], [7.139, 8.632, 22.936], [1.884, 5.125, 22.937], [6.192, 4.712, 15.373], [3.083, 0.995, 17.609], [7.744, 3.504, 17.475], [1.212, 5.22, 17.314], [0.449, 8.627, 21.405], [4.281, 6.883, 20.93], [2.442, 1.039, 15.127], [0.061, 9.858, 16.954], [4.627, 3.431, 17.085], [8.036, 5.123, 16.19], [9.518, 2.011, 15.442], [6.408, 1.98, 17.484], [0.45, 1.627, 21.404], [7.14, 1.63, 22.935], [0.178, 7.027, 16.998], [5.331, 6.845, 17.267], [2.054, 9.965, 16.547], [2.932, 2.604, 16.304], [1.885, 8.629, 22.936], [5.03, 8.949, 14.514], [6.809, 6.88, 21.126], [1.562, 10.378, 21.119], [9.708, 2.57, 17.372], [5.688, 10.269, 17.305], [8.242, 8.704, 18.885], [9.578, 5.133, 22.881], [9.596, 10.301, 18.81], [9.58, 8.629, 22.876], [8.286, 6.879, 22.509], [4.28, 3.386, 20.93], [9.532, 6.882, 20.92], [7.138, 5.13, 22.938], [3.03, 3.376, 22.514], [8.286, 10.379, 22.506], [5.697, 1.63, 21.414], [9.535, 10.381, 20.92], [3.032, 10.377, 22.512], [2.995, 8.99, 18.086], [7.99, 5.832, 13.019], [1.282, 3.11, 17.342], [9.653, 7.041, 18.841], [3.032, 6.877, 22.514], [5.698, 8.631, 21.414], [4.314, 10.403, 18.813], [5.533, 1.545, 19.241], [0.313, 5.389, 19.167], [9.446, 8.332, 15.808], [9.868, 4.5, 16.612], [0.622, 8.138, 12.091], [3.009, 1.757, 13.248], [7.959, 1.546, 11.277], [6.003, 3.119, 13.942], [7.76, 1.984, 13.216], [8.629, 4.146, 14.192], [9.315, 8.992, 12.513], [6.162, 10.218, 15.322], [2.44, 4.66, 15.647], [8.369, 6.692, 14.781], [9.96, 9.136, 14.244], [4.015, 3.207, 14.331], [8.052, 6.599, 17.555], [3.826, 7.298, 18.852], [6.65, 8.332, 17.695], [2.923, 4.812, 13.669], [10.371, 2.3, 12.921]]}, "structure_after_r2SCAN": {"cell_angstrom": [10.5, 10.5, 28.0], "elements": "O Si O O Si Si O O O O O Si O Si O Si O O Si O O O O Si Si O Si O Si O Si O O O Si Si O O Si O O O Si O Si O Si Si Si O O O Si Si O O O Si O O O O O O O Si O O O O O O O O O Hf Hf O O O O O O O O Hf O O O O O O O Hf O O O O O O Hf Hf O O O O Hf O Hf Hf O O O Hf Hf O O O O Hf O O O Hf O Hf O O O Hf Hf Hf O Hf O Hf O Hf Hf Hf Hf O O Hf O O Mg Mg Zr O O Mg Mg O O O O O Mg Zr Mg O", "tags": "100000110010011000101101101111001010101110010001001100001110001000001010212211122222122112221212211112211111122111121221112122222222221111221111111111111111111111", "positions_angstrom": [[8.263, 9.423, 9.489], [5.124, 1.172, 6.083], [5.323, 3.706, 8.421], [8.865, 1.651, 5.786], [7.66, 2.62, 6.305], [10.136, 1.412, 6.756], [9.289, 0.326, 11.613], [3.874, 0.466, 10.198], [8.237, 4.099, 6.053], [4.528, 6.225, 8.427], [1.806, 5.918, 11.422], [8.641, 9.618, 7.913], [7.549, 8.554, 5.062], [3.599, 8.398, 14.07], [2.262, 3.532, 12.087], [0.167, 6.698, 8.447], [8.772, 8.165, 7.211], [3.753, 8.69, 8.888], [2.946, 10.018, 9.258], [9.89, 0.076, 7.635], [7.408, 9.448, 15.79], [4.812, 1.499, 12.458], [0.75, 8.021, 7.651], [0.38, 6.716, 11.405], [1.782, 9.343, 11.839], [2.434, 0.303, 7.947], [7.115, 8.802, 10.492], [7.805, 7.956, 11.696], [1.966, 4.361, 10.759], [3.235, 4.318, 9.761], [5.025, 7.752, 8.472], [9.002, 6.321, 5.243], [6.12, 1.799, 10.172], [10.246, 2.674, 7.785], [0.098, 1.243, 11.78], [6.013, 2.256, 8.618], [1.396, 0.364, 12.369], [3.163, 4.462, 7.024], [10.214, 2.835, 9.471], [0.579, 4.13, 9.972], [6.268, 10.04, 11.182], [3.552, 1.296, 5.703], [1.809, 5.321, 6.722], [3.695, 6.745, 14.208], [9.44, 5.14, 6.271], [1.423, 5.681, 8.275], [2.34, 0.419, 6.337], [8.933, 2.756, 13.861], [8.935, 7.883, 5.603], [7.305, 10.165, 7.189], [1.776, 9.481, 10.226], [6.065, 2.056, 15.284], [4.047, 4.688, 8.416], [1.264, 8.144, 6.102], [5.156, 1.198, 7.721], [0.493, 4.634, 6.001], [6.148, 7.877, 9.614], [5.168, 0.762, 11.095], [0.585, 1.668, 10.277], [9.471, 5.82, 7.749], [0.996, 1.225, 5.931], [10.416, 8.448, 5.198], [8.778, 2.887, 10.098], [2.024, 6.709, 5.855], [6.22, 2.295, 5.593], [6.49, 9.203, 6.14], [7.465, 2.416, 7.909], [5.609, 8.139, 6.996], [10.32, 7.081, 9.937], [2.268, 9.375, 5.815], [3.12, 8.78, 12.492], [5.518, 10.246, 5.406], [3.984, 5.505, 22.621], [2.803, 6.146, 17.605], [6.468, 10.754, 20.854], [7.943, 3.754, 22.241], [4.157, 5.69, 16.061], [5.087, 8.998, 19.036], [9.764, 5.925, 12.194], [1.218, 3.751, 20.855], [3.986, 9.003, 22.618], [6.465, 3.755, 20.858], [9.19, 3.763, 20.653], [3.986, 2.004, 22.618], [-0.02, 8.979, 19.072], [5.353, 5.505, 21.148], [3.943, 10.756, 20.661], [6.368, 4.881, 12.37], [7.982, 1.414, 17.635], [1.218, 7.251, 20.857], [1.544, 1.999, 22.668], [9.238, 2.006, 22.607], [-0.241, 1.885, 18.846], [0.105, 5.501, 21.14], [2.361, 8.912, 14.993], [6.798, 9.005, 22.669], [1.543, 5.499, 22.67], [5.994, 5.043, 15.139], [2.723, 1.318, 17.422], [7.494, 3.89, 17.311], [0.956, 5.577, 17.076], [0.108, 9.0, 21.138], [3.94, 7.256, 20.663], [2.244, 1.381, 14.933], [-0.194, 10.189, 16.733], [4.384, 3.744, 16.863], [7.799, 5.465, 16.0], [9.337, 2.274, 15.338], [6.167, 2.341, 17.282], [0.108, 2.0, 21.137], [6.799, 2.003, 22.668], [-0.078, 7.37, 16.754], [5.095, 7.164, 17.014], [1.791, 10.278, 16.292], [2.661, 2.931, 16.152], [1.544, 9.002, 22.669], [4.946, 9.177, 14.336], [6.467, 7.254, 20.859], [1.221, 10.752, 20.852], [9.45, 2.961, 17.235], [5.403, 10.643, 17.031], [7.956, 9.077, 18.589], [9.237, 5.506, 22.614], [9.316, 10.654, 18.562], [9.238, 9.003, 22.609], [7.944, 7.252, 22.242], [3.938, 3.759, 20.663], [9.191, 7.255, 20.653], [6.796, 5.504, 22.671], [2.689, 3.75, 22.247], [7.944, 10.752, 22.239], [5.355, 2.003, 21.147], [9.194, 10.755, 20.653], [2.69, 10.75, 22.244], [2.73, 9.313, 17.805], [7.89, 6.022, 12.828], [1.03, 3.484, 17.183], [9.365, 7.4, 18.601], [2.69, 7.25, 22.247], [5.356, 9.004, 21.146], [4.024, 10.756, 18.556], [5.216, 1.899, 18.984], [0.012, 5.738, 18.903], [9.214, 8.666, 15.614], [9.633, 4.837, 16.342], [0.582, 8.219, 12.061], [2.947, 1.957, 13.146], [7.896, 1.686, 11.23], [5.871, 3.439, 13.756], [7.601, 2.145, 13.101], [8.398, 4.328, 14.017], [9.264, 9.101, 12.412], [5.969, 10.597, 15.059], [2.194, 4.937, 15.408], [8.209, 6.974, 14.548], [9.922, 9.416, 14.101], [3.899, 3.524, 14.111], [7.785, 6.969, 17.305], [3.566, 7.645, 18.579], [6.363, 8.707, 17.404], [2.727, 5.046, 13.462], [10.203, 2.443, 12.829]]}, "run_times": ["melt and quench of 2 cells with the learned potential PET-MAD, 64 runs (162 atoms): 2,016 to 4,498 s each on 4 vCPUs (AMD EPYC, Intel Xeon).", "r²SCAN relaxation, 128 runs (162 atoms): 100 to 1,011 s each on 16 vCPUs (AMD EPYC, Intel Xeon).", "HSE06 single point, 4 runs (162 atoms): 415 to 846 s each on 16 vCPUs (AMD EPYC, Intel Xeon)."]}